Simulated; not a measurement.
{"formula": "KBaVS4", "space_group": "P2_1/m", "property": "Bader charges", "method": {"name": "r²SCAN+rVV10, with Bader's analysis of the density", "program": "our DFT code", "known_error": "In our tests on over 100 crystals, our DFT code's and VASP's mean charges of an element differed by 0.01 e in the median, and by about 0.3 e at most, in perchlorates, where our DFT code's match a calculation with all the electrons."}, "notes": ["Sites are numbered by element in the order of the structure's list, and are given only where an element's atoms differ by 0.05 e or more.", "A Bader charge is not an oxidation state: in a salt it's usually smaller, and in an alloy it also counts how the atoms share the space.", "Our own script averages the atoms' charges, and gives any maximum of the density on a bond between two like atoms of a non-metal or metalloid to those atoms.", "The remaining notes are on the crystal's structure and ground state.", "The gap in r²SCAN+rVV10 is typically 20 to 30% too narrow, by our tests."], "structure": {"cell": {"a": 6.746, "b": 6.68, "c": 8.927, "beta": 108.29}, "sites": [["K", "2e", 0.1874, 0.25, 0.4183], ["Ba", "2e", 0.2777, 0.25, 0.9626], ["V", "2e", 0.6862, 0.25, 0.7828], ["S", "2e", 0.8447, 0.25, 0.036], ["S", "2e", 0.9011, 0.25, 0.6508], ["S", "4f", 0.5147, 0.0037, 0.2723]], "relaxed_in": "r²SCAN+rVV10", "starting_structure": "a calculated one from the Alexandria database"}, "values": {"mean_charges_e": {"K": 0.85, "Ba": 1.49, "V": 1.6, "S": -0.98}, "charges_of_unlike_sites_e": {"S1": -1.07, "S2": -0.98, "S3": -0.94}, "mean_basin_volumes_Å3": {"K": 21.8, "Ba": 26.1, "V": 9.5, "S": 33.4}}, "ground_state": {"method": "r²SCAN+rVV10", "program": "our DFT code", "energy_above_hull_meV_per_atom": 0, "magnetic_order": "none"}, "run_times": {"this_property": ["Our DFT code, r²SCAN+rVV10 single point with Bader charges (14 atoms, 96 k-points): 16 s on 16 vCPUs (AMD EPYC)."]}}